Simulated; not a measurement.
{"formula": "TiO2", "space_group": "P4_2/mnm", "property": "point defect", "of": {"defect": "O vacancy"}, "method": {"name": "HSE06 supercell at one k-point, with the atoms relaxed from where r²SCAN left them after a search in PBEsol, and corrected for its size, with r²SCAN's changes of energy in a larger supercell of 192 atoms", "program": "VASP 6.6.1, with our DFT code for the band gap and the permittivities, and pydefect 0.10.1 for the correction", "known_error": "Seven anion vacancies' levels were 0.5 eV from measured ones on average; those tests had no larger supercell and no relaxation in the hybrid."}, "notes": ["In such a compound of Ti, HSE06's gap may be too wide as well as too narrow, and the levels' depths err with it.", "The remaining notes are on the crystal's structure and ground state.", "A real form can lie above another if it is made at high pressure or temperature. DFT can also misrank two forms, as r²SCAN puts rutile above anatase, and hcp Co above bcc.", "The gap in r²SCAN is typically 20 to 30% too narrow, by our tests."], "caution": "Some of these results are doubtful; see the notes after them.", "values": {"host_band_gap_eV": 3.4, "stable_charges": [2, 1, 0], "further_charges_may_be_stable": true, "transition_levels": [{"charges": "+2/+1", "above_valence_band_eV": 3.12, "below_conduction_band_eV": 0.28}, {"charges": "+1/0", "above_valence_band_eV": null, "below_conduction_band_eV": null}], "capture_of_a_carrier": {"charge_before": 1, "captures": "hole", "zero_phonon_line_eV": 3.12, "relaxation_energy_eV": 0.78, "mean_phonon_energy_meV": 81, "huang_rhys_factor": 9.7, "classical_barrier_to_nonradiative_capture_eV": 1.75, "emission_peak_if_radiative_eV": 2.34, "emission_width_at_300_K_eV": 0.62}}, "structure": {"cell": {"a": 4.597, "c": 2.954}, "sites": [["Ti", "2a", 0, 0, 0], ["O", "4f", 0.3046, 0.3046, 0]], "relaxed_in": "r²SCAN", "starting_structure": "a measured one from the Crystallography Open Database"}, "ground_state": {"method": "r²SCAN", "program": "our DFT code", "energy_above_hull_meV_per_atom": 14, "magnetic_order": "none"}, "notes_on_the_results": {"notes": ["Charges from +2 to 0 were calculated, in a supercell of 78 atoms whose images lie 9.7 Å apart. There, at one mean-value k-point, away from Γ, VASP relaxed five defect structures with PBEsol, and then, with r²SCAN, the best at each charge that the defect held. A relaxation stops, often at its first step in the second functional, once it is predicted to gain under 4 meV more in the first or 8 meV in the second, and that gain is counted. One that runs out of steps may have up to 50 meV left. The size correction (after Kumagai and Oba) uses a static permittivity of over 200.", "VASP then relaxed the perfect cell and two of the defect's structures in HSE06, on the same lattice. The perfect cell's atoms moved by up to 0.01 Å, which gained 0.03 eV, and the defect's structures were given the same moves beforehand. The valence-band top is the perfect cell's highest level, moved by r²SCAN's step from its k-point to the true top. The gap of 3.40 eV is HSE06's by our DFT code on r²SCAN's structure, plus the 0.02 eV by which relaxing widened it at the cell's k-point.", "With r²SCAN, VASP also relaxed the states that are stable or nearly so in a larger supercell, of 192 atoms whose images lie 13.0 Å apart, and corrected them likewise. That changed their energies by +0.05 eV at +2 and +0.11 eV at +1. HSE06 wasn't run in that cell, and its energies at those charges are given the same changes.", "As the Fermi level rises through the gap, the defect's charge goes from +2 to +1, then 0. (+2/+1) lies 3.12 eV above the valence-band top and 0.28 eV below the conduction-band bottom. (+1/0) isn't settled: at a charge of 0, a further electron may well be held like the one before it, but this method can't show by how much. It isn't known whether the defect can turn negative.", "Counting from the valence-band top, the study from r²SCAN's energies, in HSE06's gap of 3.38 eV on r²SCAN's structure, has (+2/+1) at 3.16 eV; (+1/0) not settled. That study's energy at a charge of +1 isn't plain r²SCAN's, whose self-interaction tends to spread a carrier. The trapped electron's energy is taken from its orbital, as calculated in the same structure without that carrier.", "At a charge of +2, its 3 nearest Ti (at first 1.94 to 1.99 Å away) move about 0.3 Å outwards. At a charge of +1, with one unpaired electron and 68% of the atoms' spin on one Ti, its 3 nearest Ti (at first 1.94 to 1.99 Å away) move about 0.3 Å outwards.", "The defect's own relaxation in HSE06 gained 0.05 eV at +2 and 0.07 eV at +1.", "At a charge of +1 the defect can capture a hole from the valence-band top, which frees 3.12 eV. The atoms then move, by 1.6 amu^½ Å in mass-weighted distance, and give 0.78 eV to phonons, so the emission peaks at 2.34 eV. Of that relaxation, 0.22 eV is the correction for the cell's size, mostly for the ions' polarisation beyond it. The motion and its forces are only those within the cell. By the forces that set off that motion, the phonons' mean energy is 81 meV, and so the Huang–Rhys factor is 9.7. That makes the band 0.59 eV wide at half its height in the cold, and 0.62 eV at 300 K. The two states' parabolas cross 1.7 eV up, which is the classical barrier to capture without light. Any error in HSE06's gap passes into these energies. Stiff modes rule the phonons' mean energy, so the Huang–Rhys factor is a lower bound. In our one test, HSE06 put the emission of C in GaN 0.6 eV too low.", "The remaining notes are on the crystal's structure and ground state.", "The crystal lies 14 meV per atom above another structure of this formula, a measured one (COD 7206075) in space group I4_1/amd."]}, "run_times": {"this_property": ["Our DFT code, r²SCAN single point (6 atoms, 144 k-points): 5 s on 4 vCPUs (AMD EPYC).", "Our DFT code, HSE06 single point with band energies (6 atoms, 200 k-points, bands at 3 k-points): 17 s on 16 vCPUs (AMD EPYC).", "Our DFT code, r²SCAN single point with band energies (6 atoms, 490 k-points, bands at 4 k-points): 9 s on 4 vCPUs (Intel Xeon).", "Our DFT code, r²SCAN DFPT Γ-point phonons, permittivity and Born charges with their ground state (6 atoms, 216 k-points, 216-point k-mesh for the density and further k-points of its own for the field's response): 23 s on 4 vCPUs (AMD EPYC).", "Our DFT code, r²SCAN DFPT Γ-point phonons with their ground state (6 atoms, 882 k-points): 14 s on 16 vCPUs (AMD EPYC).", "pydefect, finite-size charge corrections, 16 runs: 2 to 3 s each on 4 vCPUs, summing to 36 s.", "Its runs, timed or not, include those on the perfect crystal, and the semilocal search for the defect's structures."]}}